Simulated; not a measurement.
{"formula": "HfO2", "space_group": "Pca2_1", "property": "point defect", "of": {"defect": "As on Hf's site"}, "method": {"name": "r²SCAN supercell at one k-point, searched from several starting structures in PBEsol, relaxed in VASP, given its energies by single points in our DFT code, corrected for its size, and set against HSE06's band edges, with VASP's changes of energy in a larger supercell of 192 atoms", "program": "VASP 6.6.1 for the supercells' structures, with our DFT code for their energies, our DFT code for the band edges and the permittivity, and pydefect 0.10.1 for the correction", "known_error": "Twenty donors' levels were 0.15 eV from measured ones on average, but the seven deeper than 0.1 eV were 0.4 off and the worst 1.4; formation energies were 0.5 eV off for Schottky and Frenkel pairs, nearly all in halides, and a like calculation of neutral oxygen vacancies was 0.8 eV off; those tests had no larger supercell. All those tests but the oxygen vacancies' had VASP's energies for the supercells, and not our DFT code's. The cells weren't relaxed again in our DFT code, which would usually change the energies only slightly. A capture's relaxation and emission peak are more sensitive to that."}, "notes": ["Charges from +1 to −1 were calculated, in a supercell of 96 atoms whose images lie 10.5 Å apart. There, at one mean-value k-point, away from Γ, VASP relaxed 21 defect structures with PBEsol, and then, with r²SCAN, the best at each charge that the defect held. A relaxation stops, often at its first step in the second functional, once it is predicted to gain under 4 meV more in the first or 8 meV in the second, and that gain is counted. One that runs out of steps may have up to 50 meV left. The size correction (after Kumagai and Oba) uses a static permittivity of 19 to 24 by axis.", "The remaining notes are on the crystal's structure and ground state.", "The gap in r²SCAN is typically 20 to 30% too narrow, by our tests."], "caution": "Some of these results are doubtful; see the notes after them.", "structure": {"cell": {"a": 5.247, "b": 5.031, "c": 5.06}, "sites": [["Hf", "4a", 0.0325, 0.233, 0], ["O", "4a", 0.133, 0.43, 0.3602], ["O", "4a", 0.2321, 0.9611, 0.7499]], "relaxed_in": "r²SCAN", "starting_structure": "a calculated one from the Materials Project"}, "values": {"host_band_gap_eV": 6.08, "stable_charges": [1, -1], "transition_levels": [{"charges": "+1/-1", "above_valence_band_eV": 2.46, "below_conduction_band_eV": 3.63}], "formation_energy_with_fermi_level_at_valence_band_top_eV": {"+1": -0.92, "0": 1.86, "-1": 3.99}, "formation_energy_with_fermi_level_in_mid_gap_eV": 0.95, "growth_for_these_energies": {"favours_the_defect": "most", "chemical_potentials_from_elements_at_0_K_eV": {"As": -0.62, "Hf": -7.96}, "in_equilibrium_with": ["solid As₂O₃ from the Materials Project", "solid Hf₂O(AsO₄)₂ (structure by analogy)"]}, "capture_of_a_carrier": {"charge_before": 1, "captures": "electron", "zero_phonon_line_eV": 3.3, "relaxation_energy_eV": null, "mean_phonon_energy_meV": null, "huang_rhys_factor": null, "classical_barrier_to_nonradiative_capture_eV": null, "emission_peak_if_radiative_eV": null, "emission_width_at_300_K_eV": null}}, "ground_state": {"method": "r²SCAN", "program": "our DFT code", "energy_above_hull_meV_per_atom": 20, "magnetic_order": "none"}, "notes_on_the_results": {"notes": ["Aligned by the mean electrostatic potential, HSE06's valence-band top lies 0.71 eV below r²SCAN's, and its conduction-band bottom 0.47 eV above r²SCAN's, whose gap is 4.90 eV with the supercell's settings. These values leave out spin–orbit coupling, which narrows the ground state's gap by 0.05 eV. Unless it is said below, a deep level stays put while those edges move, so its depth changes by that edge's shift.", "The formation energies and levels are from single points in our DFT code with r²SCAN, at the same k-point, on the structures that VASP relaxed: the perfect cell's and the defect's at charges of +1, 0 and −1, and also as the trapped hole distorts it. The elements' energies are our DFT code's too, as the chemical potentials are. The structures, the spins, the orbitals that decide which states count, the changes in the larger supercell and the relaxation that follows a capture are VASP's. So are r²SCAN's own gap and band edges above, and the energy by which the perfect crystal traps a carrier, which therefore compares only roughly with the energies here.", "With r²SCAN, VASP also relaxed the states that are stable or nearly so in a larger supercell, of 192 atoms whose images lie 14.3 Å apart, and corrected them likewise. That changed their energies by +0.06 eV at +1, 0.00 eV at 0 and −0.02 eV at −1. The results include those changes, while the structures, the relaxation that follows a capture and any other state's energy are the first cell's. Counting from the valence-band top, the first cell alone gave (+1/−1) at 2.49 eV.", "The level (+1/−1) takes more than one electron at once (negative U), and there the charge 0 lies 0.32 eV higher.", "At a charge of +1, it has 6 O at 1.81 to 2.03 Å, where Hf had 7 O at 2.03 to 2.24 Å (of which 1 O is now 2.98 Å away), and lies 0.3 Å off the site. At a charge of −1, it has 3 O at 1.86 to 1.94 Å, where Hf had 7 O at 2.03 to 2.24 Å (of which 4 O are now 2.44 to 2.75 Å away), and lies 0.4 Å off the site.", "At a charge of +1 the defect can capture an electron from the conduction-band bottom, which frees 3.30 eV. The energy that the atoms then give to phonons is too sensitive to the small forces that were left on the initial structure, so it isn't given, and nor is what follows from it. Any error in HSE06's gap passes into these energies. This capture is at the level (+1/0), 2.78 eV above the valence-band top and 3.30 eV below the conduction-band bottom. That isn't among the levels above, since the state at a charge of 0 misses being stable by 0.32 eV where it comes nearest. In that state, with one unpaired electron and 61% of the atoms' spin on one As and two O, it has 5 O at 1.81 to 2.22 Å, where Hf had 7 O at 2.03 to 2.24 Å (of which 2 O are now 2.55 to 2.80 Å away), and lies 0.3 Å off the site. The electron is taken from its band's edge, though by this method it first traps itself in this crystal, by 0.36 eV, which would lower the zero-phonon line by as much.", "O₂ is taken as no richer than at 1000 K and 1 bar, and all else is at 0 K. With the Fermi level less than 0.92 eV above the valence-band top, or less than 2.10 eV below the conduction-band bottom, its energy is below zero, so it would form until it had pushed the Fermi level back.", "Only the nearest neighbours are listed, so longer bonds may be left out. HSE06 often makes so wide a gap too narrow, by a few tenths of an eV or, in the widest, by over 2 eV, so levels may lie further from one edge or both than is given, and one just inside the true gap may be missed. The edges' error also passes into the formation energies of charged states, and of those with a shallow or localised carrier.", "The functionals r²SCAN, HSE06 and DD-RSH-CAM agree that this defect can turn positive (a donor level) or negative (an acceptor level), and that it is stable at a charge of +1 and −1. A level counts here however deep it is, and needn't dope the crystal. The one level that can be compared is (+1/−1): r²SCAN, HSE06 and DD-RSH-CAM put it 40%, 41% and 45% of the way up their gaps, and differ by 5% of the gap. These results aren't independent: each hybrid starts from r²SCAN's structures and spins and tries no other charge, and r²SCAN takes HSE06's band edges. The programs differ too, since r²SCAN's energies are our DFT code's and a hybrid's are VASP's, which can account for part of any disagreement. In r²SCAN, the two programs put this defect's levels up to 0.06 eV apart, or 1.0% of the gap.", "The remaining notes are on the crystal's structure and ground state.", "The crystal lies 20 meV per atom above another structure of this formula, a measured one (COD 1528988) in space group P2_1/c."]}, "run_times": {"this_property": ["Our DFT code, r²SCAN single point, 6 runs: from 13 s (12 atoms, 96 k-points) to 82 s (96 atoms, 1 k-point) on 4 vCPUs, summing to 5.9 min.", "Our DFT code, HSE06 single point with band energies (12 atoms, 36 k-points, bands at 10 k-points): 60 s on 16 vCPUs (AMD EPYC).", "Our DFT code, r²SCAN single point with band energies, 2 runs (12 atoms, 128 k-points): 17 s (bands at 4 k-points) and 42 s (bands at 18 k-points) on 4 vCPUs.", "Our DFT code, r²SCAN DFPT Γ-point phonons, permittivity and Born charges with their ground state (12 atoms, 96 k-points, further k-points of its own for the field's response): 32 s on 16 vCPUs (AMD EPYC).", "pydefect, finite-size charge corrections, 31 runs: 2 to 3 s each on 4 vCPUs, summing to 69 s.", "Its runs, timed or not, include those on the perfect crystal, and any on an element, but not those behind its hull of competing phases."]}}